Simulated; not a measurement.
{"formula": "AgSn2Bi", "space_group": "P4/mmm", "property": "orbital make-up of the electronic states", "method": {"name": "r²SCAN+rVV10, with Löwdin's projections of the states", "program": "our DFT code", "known_error": "In our tests on 61 crystals, our DFT code and VASP agreed within 0.05 eV on a centre and 1 point on a share nine times in ten, but another choice of orbitals often changes a share by 10 to 60% of itself, and typically moves a centre by 0.1 eV, or by 0.3 for an early metal's d and 0.7 for a metal's p."}, "notes": ["Our DFT code projects the states on free atoms' orbitals, made orthogonal by Löwdin's method, and our own script averages over energy, so counts and shares are approximate.", "A shell's centre is the mean energy of the middle 80% of its filled states, over all its element's atoms, and its marks are the means around their 10% and 90% points. Its count includes its share of the bonds, so a formally empty shell has one too.", "Energies are from the Fermi level, and states are counted down to −12 eV, or −17 for Sn 5s, Sn 5p, Bi 6s and Bi 6p. A shell may have gaps between its marks, so its centre is a mean and needn't be a level. Weight in a distant band can pull a mark far out, and the centre too.", "Densities of states are of both spins, and are converged to about 5%, except beside narrow peaks and in dips. Those at the Fermi level are averaged over about 0.1 eV, so beside a steep edge they take in its tail.", "The rest of the states lies in shells that aren't named, such as most elements' outer s, or in no orbital, as between the atoms. Most metals' empty p shells aren't projected on, so their neighbours' counts and shares take in part of that weight.", "These states are calculated without spin–orbit coupling, which would split Bi 6p and Sn 5p."], "values": {"filled_shells": {"Ag 4d": {"electrons_per_atom": 9.8, "centre_eV": -5.17, "lower_mark_eV": -6.1, "upper_mark_eV": -4.2}, "Sn 5s": {"electrons_per_atom": 1.7, "centre_eV": -6.69, "lower_mark_eV": -9.5, "upper_mark_eV": -1.6}, "Sn 5p": {"electrons_per_atom": 2.5, "centre_eV": -3.3, "lower_mark_eV": -8.0, "upper_mark_eV": -0.6}, "Bi 6s": {"electrons_per_atom": 1.9, "centre_eV": -10.91, "lower_mark_eV": -12.9, "upper_mark_eV": -5.4}, "Bi 6p": {"electrons_per_atom": 3.0, "centre_eV": -2.9, "lower_mark_eV": -7.8, "upper_mark_eV": -0.5}}, "states_at_the_fermi_level_per_eV_per_atom": 0.53, "mean_states_per_eV_per_atom_in_ranges_from_the_fermi_level": {"−1.5 to 0 eV": 0.47, "−0.3 to 0 eV": 0.51, "0 to 0.3 eV": 0.54, "0 to 1.5 eV": 0.44}, "shares_at_the_fermi_level_percent": {"Sn 5p": 46, "Bi 6p": 34, "Sn 5s": 8, "Ag 4d": 3, "Bi 6s": 1, "the rest": 8}, "states_at_the_fermi_level_per_eV_per_atom_of_its_element": {"Ag 4d": 0.064, "Sn 5s": 0.087, "Sn 5p": 0.49, "Bi 6s": 0.024, "Bi 6p": 0.71}}, "structure": {"cell": {"a": 3.242, "c": 9.622}, "sites": [["Ag", "1a", 0, 0, 0], ["Sn", "2h", 0.5, 0.5, 0.2081], ["Bi", "1b", 0, 0, 0.5]], "relaxed_in": "r²SCAN+rVV10", "starting_structure": "a calculated one from the Alexandria database"}, "ground_state": {"method": "r²SCAN+rVV10", "program": "our DFT code", "energy_above_hull_meV_per_atom": 177, "magnetic_order": "none"}, "notes_on_the_results": {"notes": ["Within 1.5 eV of the Fermi level the density of states, per eV and atom and averaged over about 0.1 eV, is highest (0.57) at +0.05 eV. Within 1.5 eV of the Fermi level it is lowest (0.32) at +1.30 eV."]}, "run_times": {"this_property": ["Our DFT code, r²SCAN+rVV10 single point with density of states (4 atoms, 484 k-points, 2,800-point k-mesh for the density of states): 36 s on 4 vCPUs (AMD EPYC)."]}}